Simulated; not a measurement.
{"formula": "KZn4(BO3)3", "space_group": "P2/c", "property": "band gap", "method": {"name": "HSE06, without phonons or spin–orbit coupling, but for the values that name the coupling", "program": "dft"}, "notes": ["Coordinates of k are in the reciprocal axes of the conventional cell."], "structure": {"cell": {"a": 6.891, "b": 4.99, "c": 12.508, "beta": 92.81}, "sites": [["K", "2e", 0, 0.2012, 0.25], ["Zn", "4g", 0.208, 0.337, 0.5601], ["Zn", "4g", 0.4881, 0.1515, 0.1231], ["B", "2f", 0.5, 0.6557, 0.25], ["B", "4g", 0.1868, 0.1507, 0.9502], ["O", "2f", 0.5, 0.3793, 0.25], ["O", "4g", 0.039, 0.2497, 0.8882], ["O", "4g", 0.2576, 0.1091, 0.4337], ["O", "4g", 0.2742, 0.2943, 0.0347], ["O", "4g", 0.4072, 0.2066, 0.6674]], "relaxed_in": "r²SCAN", "starting_structure": "a measured one from the Crystallography Open Database"}, "values": {"band_gap_eV": 4.75, "gap_type": "indirect, but nearly direct", "valence_top_at": "zone-boundary point k = (0.5, 0.5, 0)", "conduction_bottom_at": "Γ", "least_direct_gap_eV": 4.78, "least_direct_gap_at": "Γ", "band_gap_with_spin_orbit_eV": 4.75}, "ground_state": {"method": "r²SCAN", "program": "dft", "energy_above_hull_meV_per_atom": 14, "band_gap_eV": 3.43, "magnetic_order": "none"}, "notes_on_the_results": {"notes": ["Spin–orbit coupling doesn't change the gap in r²SCAN on this structure, and so is taken not to change HSE06's."], "on_the_method": {"known_error": "In our tests on crystals other than halides to which it gave 4 to 6 eV, HSE06 missed 14 measured band gaps by 0.4 eV on average, nearly always too narrow, and 28 edges of absorption by as much, either way."}}, "run_times": {"this_property": ["HSE06 single point with band energies (34 atoms, 18 k-points, bands at 6 k-points): 31 s on 16 vCPUs (AMD EPYC).", "r²SCAN+SOC single point with band energies (34 atoms, 24 k-points, with a search for the band edges over many further k-points): 22 s on 16 vCPUs (AMD EPYC).", "Together these used 14 vCPU-minutes.", "Of these, the runs added for a study of the band edges with spin–orbit coupling (methods run: r²SCAN+SOC) used 5.9 vCPU-minutes.", "A calculation may also rest on runs that weren't added for it."]}}